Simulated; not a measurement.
{"formula": "TlGaSiF6", "space_group": "P3m1", "property": "spin–orbit splittings at the band edges", "method": {"name": "r²SCAN with spin–orbit coupling", "program": "dft", "known_error": "In our tests on 11 semiconductors with no atom heavier than tellurium, r²SCAN's split-off energies were typically 5% under the measured ones (in Carrier and Wei, arXiv:cond-mat/0403409), while its gaps are usually too narrow, and its spin splittings have had only one test against measurement (Sakano et al., arXiv:1205.3005)."}, "notes": ["The bands, and so the gap, were made self-consistent with spin–orbit coupling, with no atom moved.", "The remaining notes are on the crystal's structure and ground state.", "Without spin–orbit coupling, the gap in r²SCAN of a halide of Tl or Pb is typically about 10% too narrow.", "With spin–orbit coupling a gap in r²SCAN is usually too narrow, so it needn't be nearer the real one than the gap without."], "values": {"r²SCAN_gap_without_the_coupling_eV": 5.04, "r²SCAN_gap_with_the_coupling_eV": 4.68, "valence_top_at": "H", "conduction_bottom_at": "K", "valence_spin_splitting_meV": 5, "conduction_spin_splitting_meV": 480}, "structure": {"cell": {"a": 5.634, "c": 5.041}, "sites": [["Tl", "1a", 0, 0, 0], ["Ga", "1b", "1/3", "2/3", 0.4694], ["Si", "1c", "2/3", "1/3", 0.6195], ["F", "3d", 0.5231, 0.4769, 0.8132], ["F", "3d", 0.8097, 0.1903, 0.4303]], "relaxed_in": "r²SCAN", "starting_structure": "a calculated one from the Alexandria database"}, "ground_state": {"method": "r²SCAN", "program": "dft", "energy_above_hull_meV_per_atom": 61, "magnetic_order": "none"}, "notes_on_the_results": {"notes": ["Without the coupling, neither edge is a threefold level that lies clear of the other bands, so no split-off energy is given.", "Spins at the valence edge: the band's two branches lie 5.4 meV apart. The edge is a valley away from the k-points at which time reversal makes them meet, so it has no linear coefficient.", "Spins at the conduction edge: the band's two branches lie 484 meV apart, with their spins along [0 0 1]. The edge is a valley away from the k-points at which time reversal makes them meet, so it has no linear coefficient. Of such points the band comes nearest to the edge at L, 128 meV higher, near which its branches part by 2αk, with α of 0.96 eV Å roughly along [2 1 −2], 0.59 along [0 1 0], and next to nothing at right angles to both."]}, "run_times": {"this_property": ["r²SCAN+SOC single point with band energies (9 atoms, 80 k-points, with a search for the band edges over many further k-points): 9 s on 16 vCPUs (Intel Xeon)."]}}